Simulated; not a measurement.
{"series": "Core levels after a step on α-cristobalite SiO₂(101) with 4.9 single silanols per nm²: first a precursor of Si binds at O–H and loses Cl as HCl; and in this step H₂O replaces the grafted group's Cl with OH, releasing HCl", "what_changes": "the rest of the precursor", "about": "These values are gathered from the members' own records, and the series may have further members that aren't given here. A pair of members is compared in the methods that have both. The methods disagree on it if two put it in opposite orders, each by more than any stated margin, and it's otherwise too close to tell if one is within that margin. Signs are counted likewise. A percentage is null where the mean size is within the margin. Agreement between methods doesn't show that they're right.", "quantities": [{"quantity": "Si 2p3/2 binding energy from the clean face's vacuum level, in eV", "methods_and_checks": ["Plane-wave PAW DFT in VASP 6.6.1, as the difference of total energies with and without a core hole, corrected on a surface for the hole's periodic images. Each functional takes the same structure, which r²SCAN+rVV10 in our DFT code relaxed, mostly from a learned potential's proposal. Each element's binding energies are tied to one measured line, so the functionals' agreement on their size shows little, and it's their changes between members that test them. The runs have a frozen core, and on our test molecules r²SCAN's 2p shifts of Al, Si, P and S were on average 6 to 7% larger than all-electron PySCF's, by up to 0.6 eV, and some metals' were off by as large a share or more. A small shift whose initial- and final-state parts nearly cancel can be off by a larger one. A member with unlike atoms of an element gives the sort that its note names. Unless the quantity names an element, that atom can be of another element from one member to the next, as the one that binds comes first. Outside metals each face has its own zero, its vacuum level, so a change of binding energy between faces includes that of their potentials, and spectra wouldn't show it as it stands. Members can differ in their site and coverage, and their own records have the known errors."], "members": [{"member": "Si(nPr)Cl₃", "note": "2p3/2 of Si in C3H8ClOSi, bonded to O, C and Cl, and to O of the surface; its sort is unchecked against measurements", "r²SCAN": 107.99, "HSE06": 108.05, "PBEsol": 107.82}, {"member": "SiCl₄", "note": "2p3/2 of Si in Cl2HOSi, bonded to O and 2 Cl, and to O of the surface; its sort is unchecked against measurements", "r²SCAN": 109.1, "HSE06": 109.16, "PBEsol": 108.85}, {"member": "SiHCl₃", "note": "2p3/2 of Si in ClH2OSi, bonded to H, O and Cl, and to O of the surface; its sort is unchecked against measurements", "r²SCAN": 108.49, "HSE06": 108.55, "PBEsol": 108.31}, {"member": "Si₂Cl₆", "note": "2p3/2 of Si in Cl4HOSi2, bonded to O, Cl and Si, and to O of the surface; its sort is unchecked against measurements", "r²SCAN": 108.32, "HSE06": 108.43, "PBEsol": 108.17}], "agreement": {"margin": 0.1, "all methods": {"on_each_member's_sign": {"agree": 4, "disagree": 0}, "on_each_pair's_order": {"agree": 6, "disagree": 0}}, "HSE06 against r²SCAN": {"on_each_member's_sign": {"agree": 4, "disagree": 0}, "on_each_pair's_order": {"agree": 6, "disagree": 0}, "mean_difference": 0.0725, "mean_absolute_difference_as_percent_of_the_mean_size": 0.1, "mean_absolute_difference_in_changes_between_members_as_percent_of_their_mean_size": 4.3}, "PBEsol against r²SCAN": {"on_each_member's_sign": {"agree": 4, "disagree": 0}, "on_each_pair's_order": {"agree": 6, "disagree": 0}, "mean_difference": -0.187, "mean_absolute_difference_as_percent_of_the_mean_size": 0.2, "mean_absolute_difference_in_changes_between_members_as_percent_of_their_mean_size": 8.9}}}, {"quantity": "Cl 2p3/2 binding energy from the clean face's vacuum level, in eV", "methods_and_checks": ["Plane-wave PAW DFT in VASP 6.6.1, as the difference of total energies with and without a core hole, corrected on a surface for the hole's periodic images. Each functional takes the same structure, which r²SCAN+rVV10 in our DFT code relaxed, mostly from a learned potential's proposal. Each element's binding energies are tied to one measured line, so the functionals' agreement on their size shows little, and it's their changes between members that test them. The runs have a frozen core, and on our test molecules r²SCAN's 2p shifts of Al, Si, P and S were on average 6 to 7% larger than all-electron PySCF's, by up to 0.6 eV, and some metals' were off by as large a share or more. A small shift whose initial- and final-state parts nearly cancel can be off by a larger one. A member with unlike atoms of an element gives the sort that its note names. Unless the quantity names an element, that atom can be of another element from one member to the next, as the one that binds comes first. Outside metals each face has its own zero, its vacuum level, so a change of binding energy between faces includes that of their potentials, and spectra wouldn't show it as it stands. Members can differ in their site and coverage, and their own records have the known errors."], "members": [{"member": "Si(nPr)Cl₃", "note": "2p3/2 of Cl in C3H8ClOSi, bonded to Si; its sort is unchecked against measurements", "r²SCAN": 205.43, "HSE06": 205.43, "PBEsol": 205.39}, {"member": "SiCl₄", "note": "2p3/2 of Cl in Cl2HOSi, bonded to Si; its sort is unchecked against measurements", "r²SCAN": 205.9, "HSE06": 205.91, "PBEsol": 205.85}, {"member": "SiHCl₃", "note": "2p3/2 of Cl in ClH2OSi, bonded to Si; its sort is unchecked against measurements", "r²SCAN": 205.77, "HSE06": 205.78, "PBEsol": 205.75}, {"member": "Si₂Cl₆", "note": "2p3/2 of Cl in Cl4HOSi2, bonded to Si; its sort is unchecked against measurements", "r²SCAN": 206.08, "HSE06": 206.1, "PBEsol": 206.03}], "agreement": {"margin": 0.1, "all methods": {"on_each_member's_sign": {"agree": 4, "disagree": 0}, "on_each_pair's_order": {"agree": 5, "disagree": 0, "too_close_to_tell": 1}}, "HSE06 against r²SCAN": {"on_each_member's_sign": {"agree": 4, "disagree": 0}, "on_each_pair's_order": {"agree": 6, "disagree": 0}, "mean_difference": 0.01, "mean_absolute_difference_as_percent_of_the_mean_size": 0.0, "mean_absolute_difference_in_changes_between_members_as_percent_of_their_mean_size": 2.9}, "PBEsol against r²SCAN": {"on_each_member's_sign": {"agree": 4, "disagree": 0}, "on_each_pair's_order": {"agree": 5, "disagree": 0, "too_close_to_tell": 1}, "mean_difference": -0.04, "mean_absolute_difference_as_percent_of_the_mean_size": 0.0, "mean_absolute_difference_in_changes_between_members_as_percent_of_their_mean_size": 4.8}}}, {"quantity": "O 1s binding energy from the clean face's vacuum level, in eV", "methods_and_checks": ["Plane-wave PAW DFT in VASP 6.6.1, as the difference of total energies with and without a core hole, corrected on a surface for the hole's periodic images. Each functional takes the same structure, which r²SCAN+rVV10 in our DFT code relaxed, mostly from a learned potential's proposal. Each element's binding energies are tied to one measured line, so the functionals' agreement on their size shows little, and it's their changes between members that test them. The runs have a frozen core, and on our test molecules r²SCAN's 2p shifts of Al, Si, P and S were on average 6 to 7% larger than all-electron PySCF's, by up to 0.6 eV, and some metals' were off by as large a share or more. A small shift whose initial- and final-state parts nearly cancel can be off by a larger one. A member with unlike atoms of an element gives the sort that its note names. Unless the quantity names an element, that atom can be of another element from one member to the next, as the one that binds comes first. Outside metals each face has its own zero, its vacuum level, so a change of binding energy between faces includes that of their potentials, and spectra wouldn't show it as it stands. Members can differ in their site and coverage, and their own records have the known errors."], "members": [{"member": "Si(nPr)Cl₃", "note": "1s of O in C3H8ClOSi, bonded to H and Si; its sort is unchecked against measurements", "r²SCAN": 538.26, "HSE06": 538.25, "PBEsol": 538.23}, {"member": "SiCl₄", "note": "1s of O in Cl2HOSi, bonded to H and Si; its sort is unchecked against measurements", "r²SCAN": 538.53, "HSE06": 538.53, "PBEsol": 538.5}, {"member": "SiHCl₃", "note": "1s of O in ClH2OSi, bonded to H and Si; its sort is unchecked against measurements", "r²SCAN": 538.46, "HSE06": 538.45, "PBEsol": 538.44}, {"member": "Si₂Cl₆", "note": "1s of O in Cl4HOSi2, bonded to H and Si; its sort is unchecked against measurements", "r²SCAN": 538.48, "HSE06": 538.47, "PBEsol": 538.45}], "agreement": {"margin": 0.1, "all methods": {"on_each_member's_sign": {"agree": 4, "disagree": 0}, "on_each_pair's_order": {"agree": 3, "disagree": 0, "too_close_to_tell": 3}}, "HSE06 against r²SCAN": {"on_each_member's_sign": {"agree": 4, "disagree": 0}, "on_each_pair's_order": {"agree": 3, "disagree": 0, "too_close_to_tell": 3}, "mean_difference": -0.0075, "mean_absolute_difference_as_percent_of_the_mean_size": 0.0, "mean_absolute_difference_in_changes_between_members_as_percent_of_their_mean_size": 3.6}, "PBEsol against r²SCAN": {"on_each_member's_sign": {"agree": 4, "disagree": 0}, "on_each_pair's_order": {"agree": 3, "disagree": 0, "too_close_to_tell": 3}, "mean_difference": -0.0275, "mean_absolute_difference_as_percent_of_the_mean_size": 0.0, "mean_absolute_difference_in_changes_between_members_as_percent_of_their_mean_size": 3.6}}}, {"quantity": "shift from the substrate's own line, of a surface atom that the species has changed, in eV", "methods_and_checks": ["Plane-wave PAW DFT in VASP 6.6.1, as the difference of total energies with and without a core hole, corrected on a surface for the hole's periodic images. Each functional takes the same structure, which r²SCAN+rVV10 in our DFT code relaxed, mostly from a learned potential's proposal. Each element's binding energies are tied to one measured line, so the functionals' agreement on their size shows little, and it's their changes between members that test them. The runs have a frozen core, and on our test molecules r²SCAN's 2p shifts of Al, Si, P and S were on average 6 to 7% larger than all-electron PySCF's, by up to 0.6 eV, and some metals' were off by as large a share or more. A small shift whose initial- and final-state parts nearly cancel can be off by a larger one. A member with unlike atoms of an element gives the sort that its note names. Unless the quantity names an element, that atom can be of another element from one member to the next, as the one that binds comes first. Outside metals each face has its own zero, its vacuum level, so a change of binding energy between faces includes that of their potentials, and spectra wouldn't show it as it stands. Members can differ in their site and coverage, and their own records have the known errors."], "members": [{"member": "Si(nPr)Cl₃", "note": "1s of surface O bonded to Si, and to Si of the species; its sort is unchecked against measurements", "r²SCAN": -0.14, "HSE06": -0.16, "PBEsol": -0.14}, {"member": "SiCl₄", "note": "1s of surface O bonded to Si, and to Si of the species; its sort is unchecked against measurements", "r²SCAN": 0.2, "HSE06": 0.19, "PBEsol": 0.2}, {"member": "SiHCl₃", "note": "1s of surface O bonded to Si, and to Si of the species; its sort is unchecked against measurements", "r²SCAN": 0.14, "HSE06": 0.12, "PBEsol": 0.16}, {"member": "Si₂Cl₆", "note": "1s of surface O bonded to Si, and to Si of the species; its sort is unchecked against measurements", "r²SCAN": 0.11, "HSE06": 0.11, "PBEsol": 0.12}], "agreement": {"margin": 0.1, "all methods": {"on_each_member's_sign": {"agree": 4, "disagree": 0}, "on_each_pair's_order": {"agree": 3, "disagree": 0, "too_close_to_tell": 3}}, "HSE06 against r²SCAN": {"on_each_member's_sign": {"agree": 4, "disagree": 0}, "on_each_pair's_order": {"agree": 3, "disagree": 0, "too_close_to_tell": 3}, "mean_difference": -0.0125, "mean_absolute_difference_as_percent_of_the_mean_size": 8.5, "mean_absolute_difference_in_changes_between_members_as_percent_of_their_mean_size": 6.7}, "PBEsol against r²SCAN": {"on_each_member's_sign": {"agree": 4, "disagree": 0}, "on_each_pair's_order": {"agree": 3, "disagree": 0, "too_close_to_tell": 3}, "mean_difference": 0.0075, "mean_absolute_difference_as_percent_of_the_mean_size": 5.1, "mean_absolute_difference_in_changes_between_members_as_percent_of_their_mean_size": 6.7}}}]}